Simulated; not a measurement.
{"formula": "Sc8PtAg2", "space_group": "C2/m", "property": "plasma frequency and Fermi velocity", "method": {"name": "r²SCAN", "program": "The DFT code and BoltzTraP2 26.3.1", "known_error": "In our tests on 28 metals, its plasma frequencies missed the measured ones by 13% in the median and were mostly too high, most of all in the magnets Fe and FeSn, at 1.7 and 2.6 times the measured."}, "notes": ["BoltzTraP2 interpolated the bands from 330 irreducible k-points. The sums over the Fermi surface are at 300 K, without spin–orbit coupling. The plasma frequency is Drude's, unscreened. All electrons are taken to have one mean free path λ, which isn't calculated. Correlations that make electrons heavier are left out.", "These are the figures of the magnetic order that is given, and can change much with that order.", "The remaining notes are on the crystal's structure and ground state.", "r²SCAN can give a metal moments that are too large, or that the real one lacks, and can choose the wrong order."], "structure": {"cell": {"a": 16.157, "b": 4.86, "c": 6.433, "beta": 108.76}, "sites": [["Sc", "4i", 0.092, 0, 0.4409], ["Sc", "4i", 0.1633, 0, 0.9652], ["Sc", "4i", 0.3033, 0, 0.7004], ["Sc", "4i", 0.475, 0, 0.2192], ["Pt", "2a", 0, 0, 0], ["Ag", "4i", 0.3182, 0, 0.2941]], "relaxed_in": "r²SCAN", "starting_structure": "a calculated one from the Alexandria database"}, "values": {"plasma_frequency_eV": 1.27, "rms_fermi_velocity_1e5_m_per_s": 1.8, "resistivity_times_mean_free_path_1e-16_ohm_m2": 58.3, "lowest_plasma_frequency_eV": 0.94, "highest_plasma_frequency_eV": 1.46, "resistivity_times_mean_free_path_along_best_axis_1e-16_ohm_m2": 42.4, "resistivity_times_mean_free_path_along_worst_axis_1e-16_ohm_m2": 99.8}, "ground_state": {"method": "r²SCAN", "program": "dft", "energy_above_hull_meV_per_atom": 29, "magnetic_order": "antiferromagnetic"}, "notes_on_the_results": {"notes": ["The plasma frequency is 1.46 eV along b, 1.35 along c and 0.94 normal to the bc plane, with a root mean square of 1.27. On their own k-mesh, these sums have 0.42 states per eV and atom at the Fermi level.", "The resistivity times λ is 42.4 × 10⁻¹⁶ Ω m² along b, 55.9 along c and 99.8 normal to the bc plane, with a harmonic mean of 58.3."]}, "run_times": {"this_property": ["r²SCAN single point with band energies, 5 runs (22 atoms, 192 k-points, spin-polarised): from 2.0 min (bands at 52 k-points) to 4.6 min (bands at 320 k-points) on 16 vCPUs (AMD EPYC), summing to 17 min.", "BoltzTraP2, band interpolation and Boltzmann transport, 3 runs (22 atoms, 28 bands): from 4 s (52 irreducible k-points) to 5 s (330 irreducible k-points) on 4 vCPUs (AMD EPYC), summing to 14 s.", "Together these used 4.6 vCPU-hours."]}}